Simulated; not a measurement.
{"formula": "La3Ga5NbO14", "space_group": "C2", "property": "Bader charges", "method": {"name": "r²SCAN, with Bader's analysis of the density", "program": "our DFT code", "known_error": "In our tests on over 100 crystals, our DFT code's and VASP's mean charges of an element differed by 0.01 e in the median, and by about 0.3 e at most, in perchlorates, where our DFT code's match a calculation with all the electrons."}, "notes": ["Sites are numbered by element in the order of the structure's list, and are given only where an element's atoms differ by 0.05 e or more.", "A Bader charge is not an oxidation state: in a salt it's usually smaller, and in an alloy it also counts how the atoms share the space.", "Our own script averages the atoms' charges, and gives any maximum of the density on a bond between two like atoms of a non-metal or metalloid to those atoms.", "The remaining notes are on the crystal's structure and ground state.", "r²SCAN can choose the wrong magnetic order, or give one to a crystal that really has none."], "caution": "The crystal's structure or ground state is in some doubt; see the notes after the results.", "structure": {"cell": {"a": 14.369, "b": 8.181, "c": 5.2, "beta": 90.91}, "sites": [["La", "2a", 0, 0, 0], ["La", "4c", 0.2134, 0.3644, 0.9863], ["Ga", "2b", 0, 0.3339, 0.5], ["Ga", "4c", 0.1237, 0.6884, 0.5052], ["Ga", "4c", 0.1636, 0.0756, 0.4686], ["Nb", "2a", 0, 0.5877, 0], ["O", "4c", 0.0434, 0.7634, 0.7536], ["O", "4c", 0.0704, 0.1931, 0.3007], ["O", "4c", 0.0766, 0.4423, 0.7298], ["O", "4c", 0.1128, 0.5493, 0.2205], ["O", "4c", 0.1544, 0.8751, 0.3071], ["O", "4c", 0.1662, 0.0811, 0.8163], ["O", "4c", 0.2332, 0.6593, 0.6954]], "relaxed_in": "r²SCAN", "starting_structure": "a calculated one from the Materials Project"}, "values": {"mean_charges_e": {"La": 2.23, "Ga": 1.92, "Nb": 2.5, "O": -1.34}, "charges_of_unlike_sites_e": {"Ga1": 1.95, "Ga2": 1.95, "Ga3": 1.87, "O1": -1.31, "O2": -1.36, "O3": -1.35, "O4": -1.31, "O5": -1.36, "O6": -1.36, "O7": -1.36}, "mean_basin_volumes_Å3": {"La": 18.9, "Ga": 8.4, "Nb": 10.6, "O": 14.0}}, "ground_state": {"method": "r²SCAN", "program": "our DFT code", "energy_above_hull_meV_per_atom": 44, "magnetic_order": "ferromagnetic", "kind_of_order_is_decided_in_this_method": false}, "notes_on_the_results": {"notes": ["The remaining notes are on the crystal's structure and ground state.", "The crystal's relaxation began in space group P321 with 23 atoms in the primitive cell, and didn't keep that symmetry.", "The magnetic order is undecided, since the lowest states are too close to rank with confidence.", "The gap depends on the order: in r²SCAN and on the same k-points, another state, with opposed spins and no net moment, has a gap that is 0.08 eV wider.", "Without a U, the gap in r²SCAN of a compound with moments on an open d shell can be several times too narrow."]}, "run_times": {"this_property": ["Our DFT code, r²SCAN single point with Bader charges (46 atoms, 72 k-points, spin-polarised): 2.9 min on 16 vCPUs (AMD EPYC)."]}}